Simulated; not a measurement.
{"formula": "Pb2(AsF6)(HF2)F2", "space_group": "P-1", "property": "spin–orbit splittings at the band edges", "method": {"name": "r²SCAN with spin–orbit coupling", "program": "dft", "known_error": "In our tests on 11 semiconductors with no atom heavier than tellurium, r²SCAN's split-off energies were typically 5% under the measured ones (in Carrier and Wei, arXiv:cond-mat/0403409), while its gaps are usually too narrow, and its spin splittings have had only one test against measurement (Sakano et al., arXiv:1205.3005)."}, "notes": ["The bands, and so the gap, were made self-consistent with spin–orbit coupling, with no atom moved.", "The crystal has an inversion, which with time reversal keeps every level twofold, so no band's spins are split.", "Coordinates of k are in the reciprocal axes of the conventional cell.", "The remaining notes are on the crystal's structure and ground state.", "Without spin–orbit coupling, the gap in r²SCAN+rVV10 of a halide of Tl or Pb is typically about 10% too narrow."], "values": {"r²SCAN_gap_without_the_coupling_eV": 5.14, "r²SCAN_gap_with_the_coupling_eV": 5.09, "valence_top_at": "zone-boundary point k = (0, 0.5, 0)", "conduction_bottom_at": "Γ", "valence_spin_splitting_meV": 0, "valence_spin_splitting_coefficient_α_eV_Å": 0, "conduction_spin_splitting_meV": 0, "conduction_spin_splitting_coefficient_α_eV_Å": 0}, "structure": {"cell": {"a": 4.566, "b": 4.736, "c": 8.879, "alpha": 86.21, "beta": 76.53, "gamma": 81.61}, "sites": [["Pb", "2i", 0.3288, 0.5296, 0.3137], ["As", "1a", 0, 0, 0], ["H", "1f", 0.5, 0, 0.5], ["F", "2i", 0.0743, 0.1092, 0.1692], ["F", "2i", 0.161, 0.2824, 0.8932], ["F", "2i", 0.2133, 0.52, 0.5823], ["F", "2i", 0.3487, 0.7849, 0.9617], ["F", "2i", 0.3969, 0.0264, 0.3942]], "relaxed_in": "r²SCAN+rVV10", "starting_structure": "a calculated one from the Open Quantum Materials Database"}, "ground_state": {"method": "r²SCAN+rVV10", "program": "dft", "energy_above_hull_meV_per_atom": 0, "magnetic_order": "none"}, "notes_on_the_results": {"notes": ["Without the coupling, neither edge is a threefold level that lies clear of the other bands, so no split-off energy is given."]}, "run_times": {"this_property": ["r²SCAN single point (14 atoms, 50 k-points): 7 s on 4 vCPUs (Intel Xeon).", "r²SCAN single point (14 atoms, 240 k-points): 17 s on 16 vCPUs (Intel Xeon).", "r²SCAN single point with band energies (14 atoms, 50 k-points, bands at 210 k-points): 9 s on 16 vCPUs (Intel Xeon).", "r²SCAN single point with band energies, 2 runs (14 atoms, 50 k-points, bands at 30 k-points): 17 to 18 s each on 4 vCPUs (Intel Xeon).", "r²SCAN+SOC single point with band energies (14 atoms, 50 k-points, with a search for the band edges over many further k-points): 28 s on 16 vCPUs (Intel Xeon).", "Together these used 17 vCPU-minutes."]}}